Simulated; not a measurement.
{"formula": "La2Pd3GeSi4", "space_group": "P-4m2", "property": "Bader charges", "method": {"name": "r²SCAN, with Bader's analysis of the density", "program": "our DFT code", "known_error": "In our tests on over 100 crystals, our DFT code's and VASP's mean charges of an element differed by 0.01 e in the median, and by about 0.3 e at most, in perchlorates, where our DFT code's match a calculation with all the electrons."}, "notes": ["Sites are numbered by element in the order of the structure's list, and are given only where an element's atoms differ by 0.05 e or more.", "A Bader charge is not an oxidation state: in a salt it's usually smaller, and in an alloy it also counts how the atoms share the space.", "Our own script averages the atoms' charges, and gives any maximum of the density on a bond between two like atoms of a non-metal or metalloid to those atoms.", "Electrons between the atoms, as in an electride, count as an atom's unless the density has a maximum there."], "structure": {"cell": {"a": 4.323, "c": 9.927}, "sites": [["La", "2g", 0, 0.5, 0.2544], ["Pd", "1a", 0, 0, 0], ["Pd", "2g", 0, 0.5, 0.6186], ["Ge", "1b", 0.5, 0.5, 0], ["Si", "1c", 0.5, 0.5, 0.5], ["Si", "1d", 0, 0, 0.5], ["Si", "2g", 0, 0.5, 0.8642]], "relaxed_in": "r²SCAN", "starting_structure": "a calculated one from the Alexandria database"}, "values": {"mean_charges_e": {"La": 1.55, "Pd": -1.06, "Ge": -0.38, "Si": 0.11}, "charges_of_unlike_sites_e": {"Pd1": -0.82, "Pd2": -1.18, "Si1": 0.25, "Si2": 0.27, "Si3": -0.03}, "mean_basin_volumes_Å3": {"La": 20.9, "Pd": 20.4, "Ge": 18.9, "Si": 15.9}}, "ground_state": {"method": "r²SCAN", "program": "our DFT code", "energy_above_hull_meV_per_atom": 52, "magnetic_order": "none"}, "run_times": {"this_property": ["Our DFT code, r²SCAN single point with Bader charges (10 atoms, 486 k-points): 37 s on 4 vCPUs (AMD EPYC)."]}}